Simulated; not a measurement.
{"fragment": "IrCl(CO)2", "formula": "IrC2O2Cl", "face": "IrSi(011)", "about": "Part of a network of reactions for the thermal atomic layer deposition of IrSi on itself. The slab was cut from the crystal at rev-vdW-DF2's lattice (a = 5.556, b = 3.295, c = 6.265 Å), and is 7.4 Å thick, with its lowest 50% of atoms held and Si outermost. In rev-vdW-DF2 it had the lowest surface energy, by only 1 to 3%, of 38 endings of 9 low-index faces that aren't polar, each in its smallest cell, at chemical potentials midway between those of the film's equilibria with its two neighbouring solids. In rev-vdW-DF2's tests of this slab with Cl, CO and an adatom, a finer k-mesh than the energies' moved an energy of adsorption by up to 0.03 eV (1.6%), and more held layers by 0.07 eV (4.1%), where the percentages are of those energies' mean size.", "method": "Plane-wave PAW DFT. rev-vdW-DF2 made the structures and vibrations, from starts that learned potentials proposed, and r²SCAN+rVV10, optB88-vdW and RPBE are single points on those structures. optB88-vdW is close kin to rev-vdW-DF2, so their agreement shows little, and RPBE has no dispersion, so it binds large fragments too weakly. A star marks what is adsorbed. Each fragment is alone in its cell on a clean face, where a film that grows is crowded and rough. Energies are electronic, with no zero-point energy unless they say so. The slab is Ir48Si48, with its lowest 48 atoms held, in a cell of 1.57 nm² by 25 Å, with a dipole correction. Its k-mesh is 2×2 shifted for structures and 2×2 shifted for energies, which are extrapolated from a Gaussian smearing of 0.2 eV. Each energy had a search for lower electronic states. rev-vdW-DF2's also tested for a magnet, and the other methods have spin only where it found one. Free molecules and solids were relaxed in rev-vdW-DF2 too, in cells and meshes of their own, and each method has one cutoff for them and the slab. Atoms count as bonded within 1.22 times the sum of their covalent radii plus 0.1 Å, and hollows of different stacking aren't told apart. Wavenumbers are with the slab held still, so by the reduced mass the stretch of a bond to one of its atoms is too low, by up to about half where that atom is much the lighter.", "search": "The learned potential PET-MAD relaxed 112 starts, which were made by docking it at random sites. It then tried 96 changes to the lowest. Another learned potential relaxed 144 more starts. DFT relaxed 5 of the proposed structures.", "known_errors": ["Against 9 binding energies of H, O and small molecules on Ru, Rh and Ir, derived from measurements, the mean absolute error was 0.33 eV (29% of the mean size) in rev-vdW-DF2, 0.49 (43%) in r²SCAN+rVV10, 0.33 (29%) in optB88-vdW and 0.29 (25%) in RPBE. In rev-vdW-DF2, all of them were too strong. RPBE's error is mostly that of NH₃ and two alkanes, which it binds too weakly or not at all. In rev-vdW-DF2, 7 differences between them of over 0.2 eV (0.61 on average) were 25% off, and 100% had the right sign. So rev-vdW-DF2 missed our pass mark (0.2 eV and 25%, with differences under 50% off and 85% right in sign). Trends between faces are barely tested. No measured case had a halogen, a precursor or a large ligand, or was on Mo or a compound.", "In all 26 whole reactions that were checked against tabulated enthalpies (of metal halides, carbonyls and RuO₄), all four methods put the way from the gaseous precursor to the film too far uphill, by a mean 1.6 to 1.9 eV a molecule (47% to 57% of the mean size). Their spread doesn't show this error, and how it's shared among the steps is unknown.", "A random 75 early fragments were searched again, about three times as hard and from another seed. In rev-vdW-DF2 that found a state over 0.1 eV lower (3% of a mean formation energy) in 6 of them, by at most 0.8 eV. The larger ones among them had had about 50 to 65 starts on PET-MAD, where later ones have 112."], "first_starts_that_became_something_else_on_PET-MAD": {"Ir(CO)2* + Cl*": 37, "IrCl(CO)* + CO*": 5}, "formation_energy_eV": {"reaction": "Ir(solid) + 2 CH4(g) + 2 H2O(g) + HCl(g) → IrCl(CO)2* + 6.5 H2(g)", "rev-vdW-DF2": 1.61, "r²SCAN+rVV10": 1.7, "optB88-vdW": 1.41, "RPBE": 2.25, "range": "0.84 eV, 48% of their mean size (0.29 eV without RPBE)", "signs": "agree"}, "in_rev-vdW-DF2": {"bonded": "Ir to 2 Ir and 2 Si; Cl to 1 Si", "bonds_to_the_slab_Å": {"Ir1–Si(s)": [2.27, 2.72], "Ir1–Ir(s)": [2.78, 2.8], "Cl6–Si(s)": [2.18]}, "own_bonds_Å": {"Ir1–C2": 1.9, "C2–O3": 1.15, "Ir1–C4": 1.88, "C4–O5": 1.15, "Ir1–Cl6": 2.71}, "bader_charge_e": -0.99, "bader_charges_e": {"Ir1": -0.09, "C2": 0.97, "O3": -1.09, "C4": 0.96, "O5": -1.1, "Cl6": -0.65}, "work_function_eV": {"clean": 4.95, "with_it": 5.12}, "d_band_centre_of_the_bonded_atoms_when_clean_eV": -2.11, "largest_move_of_a_slab_atom_Å": 0.2, "poses_and_their_eV_above_it_on_the_structures_mesh": [["Ir to 2 Ir and 2 Si; Cl to 1 Si", 0.0], ["Ir to 2 Ir and 2 Si; Cl to 1 Si", 0.05], ["Ir to 2 Ir and 1 Si; C to 1 Ir and 1 Si; O to 1 Si; Cl to 1 Si", 0.4]], "structure_Å": "Ir1 0.00 0.00 1.68; C2 -1.46 -0.02 2.89; O3 -2.37 -0.11 3.60; C4 1.30 -1.00 2.60; O5 2.07 -1.68 3.13; Cl6 0.68 2.55 2.29; Ir(s) 1.21 -0.10 -0.82; Ir(s) -1.38 0.92 -0.58; Si(s) 0.63 2.15 0.15; Si(s) -0.72 -1.42 0.06"}, "run_times": ["a search for a fragment's poses with the learned potential PET-MAD (102 atoms): 874 s on 16 vCPUs (Intel Xeon).", "relaxations with a learned potential, and not DFT (102 atoms): 22 s on one shared H100.", "rev-vdW-DF2 relaxation of a slab, 6 runs (96 to 102 atoms): 55 to 1,212 s each on 16 vCPUs (AMD EPYC, Intel Xeon).", "rev-vdW-DF2 single point on a slab, with a search for lower electronic states, 3 runs (96 to 102 atoms): 29 to 304 s each on 16 vCPUs (AMD EPYC).", "r²SCAN+rVV10 single point on a slab, with a search for lower electronic states, 2 runs (96 to 102 atoms): 116 to 907 s each on 16 vCPUs (AMD EPYC, Intel Xeon).", "optB88-vdW single point on a slab, with a search for lower electronic states, 2 runs (96 to 102 atoms): 31 to 70 s each on 16 vCPUs (AMD EPYC).", "RPBE single point on a slab, with a search for lower electronic states, 2 runs (96 to 102 atoms): 21 to 33 s each on 16 vCPUs (AMD EPYC).", "rev-vdW-DF2 force constants of an adsorbate by finite differences in the DFT code (102 atoms): 4,296 s on 16 vCPUs (Intel Xeon)."]}